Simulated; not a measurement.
{"material": "amorphous Dy₀.₇Si₀.₃O₁.₆₅ on 4H-SiC", "family": "amorphous insulators on GaN and silicon carbide", "design": {"channel": "4H-SiC", "host": "Dy", "guest": "Si", "share": 0.3, "nitrogen": 0}, "what": "one periodic stack of amorphous Dy₀.₇Si₀.₃O₁.₆₅ and 4H-SiC(0001), with two interfaces", "formula": "Dy26C120H24O73Si131", "method": "Quenched from the melt with the learned potential PET-MAD, and partly relaxed in r²SCAN (our DFT code) with the channel's inner planes held. The barriers use this stack's line-up, HSE06 edges for the channel, and dielectric-dependent PBE0 edges for the vibrating glass. The channel is two mirrored halves, whose backs are capped with hydrogen and face each other across a gap.", "check_against_measurements": {"summary": "Barriers for holes were compared with 18 photoemission values from three groups, mostly of simple oxides on GaN. A change of insulator within one group's values was 0.63 eV off, against 1.03 eV for predicting no change, but among the metal oxides alone it was hardly better than predicting no change. Barriers for electrons failed the same check (1.6 eV off, no better than no change), and oxynitrides, the interface's own dipole and the other properties are unchecked.", "properties": {"barrier for holes": {"bar": "missed, with an error in a change of 0.63 eV, where 0.5 was allowed and predicting no change gives 1.03", "least_change_taken_as_resolved": "0.65 eV"}}, "failed": {"barrier for electrons": "an error in a change of 1.63 eV, against a bar of 0.50 and 1.60 for predicting no change"}}, "known_limit": "Against 12 measured cases on GaN and SiC, ten of this method's conduction edges were within about 0.8 eV, as often high as low. MgO's was about 3 eV too low, and that of an oxide of Al and Ti 1.5 eV too high. So a change in the barrier for electrons between insulators was no better than predicting none. Where our DFT code holds a lanthanide's 4f shell in the core, it uses pslibrary's PAW files with an added f projector. That projector was set by agreement with VASP, so a repeat in VASP isn't wholly independent.", "caveats": ["The learned potential treated Dy as Y. DFT has Dy with its 4f shell in the core, so the edges leave out any 4f levels.", "By our own rule, a cell is partly crystallised if its cations' strongest Bragg peak is over half a perfect crystal's. Glassy ones have 0.15 to 0.4 of it, and some lie between.", "The hybrid's gaps of these glasses can miss those of real films by about 2 eV either way. Silica's is 9.9 eV against a measured 8.9 (Afanas'ev and Stesmans, 2000), and MgO's barriers on GaN are 2.3 eV for holes and 0.1 for electrons, against a measured 1.2 and 2.8 (Supardan and colleagues, 2019)."], "quench_ps": 13.8, "partly_crystallised": false, "strongest_bragg_peak_of_the_cations": 0.174, "barriers_ev": {"electrons": 1.597, "holes": 1.773}, "r2scan_gap_at_one_k_point_ev": 2.827, "largest_force_left_ev_angstrom": 0.155, "structure_from_learned_potential": {"lattice_angstrom": [[9.228, 5.328, 0.0], [-9.228, 5.328, 0.0], [0.0, 0.0, 44.908]], "sites_fractional": [["Si", 0.9984, 0.5039, 0.6114], ["Si", 0.1607, 0.8382, 0.6123], ["Si", 0.9998, 0.0041, 0.609], ["Si", 0.1684, 0.3351, 0.6113], ["Si", 0.3318, 0.6716, 0.6123], ["Si", 0.3326, 0.1685, 0.6101], ["Si", 0.4974, 0.5018, 0.6128], ["Si", 0.6625, 0.8407, 0.6101], ["Si", 0.4988, 0.0039, 0.6085], ["Si", 0.6655, 0.3343, 0.6103], ["Si", 0.8295, 0.6651, 0.6091], ["Si", 0.8329, 0.1709, 0.6099], ["C", 0.1649, 0.6718, 0.5981], ["C", 0.3296, 0.9996, 0.5967], ["C", 0.1668, 0.1699, 0.5957], ["C", 0.333, 0.5044, 0.5977], ["C", 0.4952, 0.8356, 0.596], ["C", 0.5005, 0.3373, 0.5971], ["C", 0.6632, 0.6701, 0.5973], ["C", 0.8327, 0.0043, 0.5964], ["C", 0.666, 0.1692, 0.5953], ["C", 0.8316, 0.4992, 0.5961], ["C", 0.997, 0.8347, 0.5962], ["C", 0.0011, 0.3371, 0.5975], ["Si", 0.1665, 0.6679, 0.555], ["Si", 0.3321, 0.9992, 0.5543], ["Si", 0.1668, 0.1676, 0.5541], ["Si", 0.3335, 0.501, 0.555], ["Si", 0.4986, 0.833, 0.5541], ["Si", 0.5003, 0.3345, 0.5546], ["Si", 0.6654, 0.6669, 0.5547], ["Si", 0.8333, 0.0008, 0.5541], ["Si", 0.6667, 0.1673, 0.5537], ["Si", 0.8329, 0.4993, 0.5541], ["Si", 0.9999, 0.8335, 0.5541], ["Si", 0.0004, 0.3341, 0.5547], ["C", 0.1667, 0.5, 0.5403], ["C", 0.3333, 0.8333, 0.5403], ["C", 0.1667, 1.0, 0.5403], ["C", 0.3333, 0.3333, 0.5403], ["C", 0.5, 0.6667, 0.5403], ["C", 0.5, 0.1667, 0.5403], ["C", 0.6667, 0.5, 0.5403], ["C", 0.8333, 0.8333, 0.5403], ["C", 0.6667, 1.0, 0.5403], ["C", 0.8333, 0.3333, 0.5403], ["C", 0.0, 0.6667, 0.5403], ["C", 0.0, 0.1667, 0.5403], ["Si", 0.1667, 0.5, 0.4981], ["Si", 0.3333, 0.8333, 0.4981], ["Si", 0.1667, 1.0, 0.4981], ["Si", 0.3333, 0.3333, 0.4981], ["Si", 0.5, 0.6667, 0.4981], ["Si", 0.5, 0.1667, 0.4981], ["Si", 0.6667, 0.5, 0.4981], ["Si", 0.8333, 0.8333, 0.4981], ["Si", 0.6667, 1.0, 0.4981], ["Si", 0.8333, 0.3333, 0.4981], ["Si", 0.0, 0.6667, 0.4981], ["Si", 0.0, 0.1667, 0.4981], ["C", 0.1667, 0.6667, 0.4841], ["C", 0.3333, 0.0, 0.4841], ["C", 0.1667, 0.1667, 0.4841], ["C", 0.3333, 0.5, 0.4841], ["C", 0.5, 0.8333, 0.4841], ["C", 0.5, 0.3333, 0.4841], ["C", 0.6667, 0.6667, 0.4841], ["C", 0.8333, 0.0, 0.4841], ["C", 0.6667, 0.1667, 0.4841], ["C", 0.8333, 0.5, 0.4841], ["C", 0.0, 0.8333, 0.4841], ["C", 0.0, 0.3333, 0.4841], ["Si", 0.1667, 0.6667, 0.442], ["Si", 0.3333, 0.0, 0.442], ["Si", 0.1667, 0.1667, 0.442], ["Si", 0.3333, 0.5, 0.442], ["Si", 0.5, 0.8333, 0.442], ["Si", 0.5, 0.3333, 0.442], ["Si", 0.6667, 0.6667, 0.442], ["Si", 0.8333, 0.0, 0.442], ["Si", 0.6667, 0.1667, 0.442], ["Si", 0.8333, 0.5, 0.442], ["Si", 0.0, 0.8333, 0.442], ["Si", 0.0, 0.3333, 0.442], ["C", 1.0, 0.5, 0.4281], ["C", 0.1667, 0.8333, 0.4281], ["C", 0.0, 0.0, 0.4281], ["C", 0.1667, 0.3333, 0.4281], ["C", 0.3333, 0.6667, 0.4281], ["C", 0.3333, 0.1667, 0.4281], ["C", 0.5, 0.5, 0.4281], ["C", 0.6667, 0.8333, 0.4281], ["C", 0.5, 1.0, 0.4281], ["C", 0.6667, 0.3333, 0.4281], ["C", 0.8333, 0.6667, 0.4281], ["C", 0.8333, 0.1667, 0.4281], ["Si", 1.0, 0.5, 0.386], ["Si", 0.1667, 0.8333, 0.386], ["Si", 0.0, 0.0, 0.386], ["Si", 0.1667, 0.3333, 0.386], ["Si", 0.3333, 0.6667, 0.386], ["Si", 0.3333, 0.1667, 0.386], ["Si", 0.5, 0.5, 0.386], ["Si", 0.6667, 0.8333, 0.386], ["Si", 0.5, 1.0, 0.386], ["Si", 0.6667, 0.3333, 0.386], ["Si", 0.8333, 0.6667, 0.386], ["Si", 0.8333, 0.1667, 0.386], ["C", 0.1667, 0.6667, 0.3719], ["C", 0.3333, 0.0, 0.3719], ["C", 0.1667, 0.1667, 0.3719], ["C", 0.3333, 0.5, 0.3719], ["C", 0.5, 0.8333, 0.3719], ["C", 0.5, 0.3333, 0.3719], ["C", 0.6667, 0.6667, 0.3719], ["C", 0.8333, 0.0, 0.3719], ["C", 0.6667, 0.1667, 0.3719], ["C", 0.8333, 0.5, 0.3719], ["C", 0.0, 0.8333, 0.3719], ["C", 0.0, 0.3333, 0.3719], ["H", 0.1667, 0.6667, 0.3481], ["H", 0.3333, 0.0, 0.3481], ["H", 0.1667, 0.1667, 0.3481], ["H", 0.3333, 0.5, 0.3481], ["H", 0.5, 0.8333, 0.3481], ["H", 0.5, 0.3333, 0.3481], ["H", 0.6667, 0.6667, 0.3481], ["H", 0.8333, 0.0, 0.3481], ["H", 0.6667, 0.1667, 0.3481], ["H", 0.8333, 0.5, 0.3481], ["H", 0.0, 0.8333, 0.3481], ["H", 0.0, 0.3333, 0.3481], ["Si", 0.0083, 0.5034, 0.0012], ["Si", 0.1695, 0.8413, 0.0014], ["Si", 0.9991, 0.9988, 0.9974], ["Si", 0.1687, 0.3333, 0.001], ["Si", 0.3331, 0.6723, 0.0012], ["Si", 0.3348, 0.17, 0.001], ["Si", 0.5018, 0.5061, 0.9997], ["Si", 0.6695, 0.8366, 0.9982], ["Si", 0.4991, 0.0009, 0.0014], ["Si", 0.6715, 0.3295, 0.0003], ["Si", 0.8357, 0.6668, 0.9988], ["Si", 0.8383, 0.1719, 0.0006], ["C", 0.1688, 0.6733, 0.0148], ["C", 0.3357, 0.0044, 0.0155], ["C", 0.1665, 0.1644, 0.0139], ["C", 0.335, 0.5047, 0.0141], ["C", 0.5025, 0.8356, 0.0136], ["C", 0.5048, 0.337, 0.0126], ["C", 0.6703, 0.6704, 0.0132], ["C", 0.8354, 0.0029, 0.0128], ["C", 0.6682, 0.1651, 0.0144], ["C", 0.8361, 0.4992, 0.0131], ["C", 1.0, 0.8341, 0.0133], ["C", 0.0027, 0.3355, 0.0149], ["Si", 0.1669, 0.6678, 0.0567], ["Si", 0.3333, 0.0007, 0.0569], ["Si", 0.1661, 0.1655, 0.0559], ["Si", 0.3338, 0.5011, 0.0561], ["Si", 0.5008, 0.8335, 0.0561], ["Si", 0.501, 0.3342, 0.0558], ["Si", 0.6675, 0.6677, 0.0556], ["Si", 0.8339, 0.0004, 0.0555], ["Si", 0.6669, 0.1663, 0.0565], ["Si", 0.8336, 0.4999, 0.0559], ["Si", 0.9997, 0.8337, 0.0558], ["Si", 0.0002, 0.3334, 0.0566], ["C", 0.1667, 0.5, 0.07], ["C", 0.3333, 0.8333, 0.07], ["C", 0.1667, 1.0, 0.07], ["C", 0.3333, 0.3333, 0.07], ["C", 0.5, 0.6667, 0.07], ["C", 0.5, 0.1667, 0.07], ["C", 0.6667, 0.5, 0.07], ["C", 0.8333, 0.8333, 0.07], ["C", 0.6667, 1.0, 0.07], ["C", 0.8333, 0.3333, 0.07], ["C", 0.0, 0.6667, 0.07], ["C", 0.0, 0.1667, 0.07], ["Si", 0.1667, 0.5, 0.1121], ["Si", 0.3333, 0.8333, 0.1121], ["Si", 0.1667, 1.0, 0.1121], ["Si", 0.3333, 0.3333, 0.1121], ["Si", 0.5, 0.6667, 0.1121], ["Si", 0.5, 0.1667, 0.1121], ["Si", 0.6667, 0.5, 0.1121], ["Si", 0.8333, 0.8333, 0.1121], ["Si", 0.6667, 1.0, 0.1121], ["Si", 0.8333, 0.3333, 0.1121], ["Si", 0.0, 0.6667, 0.1121], ["Si", 0.0, 0.1667, 0.1121], ["C", 0.1667, 0.6667, 0.1262], ["C", 0.3333, 0.0, 0.1262], ["C", 0.1667, 0.1667, 0.1262], ["C", 0.3333, 0.5, 0.1262], ["C", 0.5, 0.8333, 0.1262], ["C", 0.5, 0.3333, 0.1262], ["C", 0.6667, 0.6667, 0.1262], ["C", 0.8333, 0.0, 0.1262], ["C", 0.6667, 0.1667, 0.1262], ["C", 0.8333, 0.5, 0.1262], ["C", 0.0, 0.8333, 0.1262], ["C", 0.0, 0.3333, 0.1262], ["Si", 0.1667, 0.6667, 0.1682], ["Si", 0.3333, 0.0, 0.1682], ["Si", 0.1667, 0.1667, 0.1682], ["Si", 0.3333, 0.5, 0.1682], ["Si", 0.5, 0.8333, 0.1682], ["Si", 0.5, 0.3333, 0.1682], ["Si", 0.6667, 0.6667, 0.1682], ["Si", 0.8333, 0.0, 0.1682], ["Si", 0.6667, 0.1667, 0.1682], ["Si", 0.8333, 0.5, 0.1682], ["Si", 0.0, 0.8333, 0.1682], ["Si", 0.0, 0.3333, 0.1682], ["C", 1.0, 0.5, 0.1821], ["C", 0.1667, 0.8333, 0.1821], ["C", 0.0, 0.0, 0.1821], ["C", 0.1667, 0.3333, 0.1821], ["C", 0.3333, 0.6667, 0.1821], ["C", 0.3333, 0.1667, 0.1821], ["C", 0.5, 0.5, 0.1821], ["C", 0.6667, 0.8333, 0.1821], ["C", 0.5, 1.0, 0.1821], ["C", 0.6667, 0.3333, 0.1821], ["C", 0.8333, 0.6667, 0.1821], ["C", 0.8333, 0.1667, 0.1821], ["Si", 1.0, 0.5, 0.2243], ["Si", 0.1667, 0.8333, 0.2243], ["Si", 0.0, 0.0, 0.2243], ["Si", 0.1667, 0.3333, 0.2243], ["Si", 0.3333, 0.6667, 0.2243], ["Si", 0.3333, 0.1667, 0.2243], ["Si", 0.5, 0.5, 0.2243], ["Si", 0.6667, 0.8333, 0.2243], ["Si", 0.5, 1.0, 0.2243], ["Si", 0.6667, 0.3333, 0.2243], ["Si", 0.8333, 0.6667, 0.2243], ["Si", 0.8333, 0.1667, 0.2243], ["C", 0.1667, 0.6667, 0.2383], ["C", 0.3333, 0.0, 0.2383], ["C", 0.1667, 0.1667, 0.2383], ["C", 0.3333, 0.5, 0.2383], ["C", 0.5, 0.8333, 0.2383], ["C", 0.5, 0.3333, 0.2383], ["C", 0.6667, 0.6667, 0.2383], ["C", 0.8333, 0.0, 0.2383], ["C", 0.6667, 0.1667, 0.2383], ["C", 0.8333, 0.5, 0.2383], ["C", 0.0, 0.8333, 0.2383], ["C", 0.0, 0.3333, 0.2383], ["H", 0.1667, 0.6667, 0.2621], ["H", 0.3333, 0.0, 0.2621], ["H", 0.1667, 0.1667, 0.2621], ["H", 0.3333, 0.5, 0.2621], ["H", 0.5, 0.8333, 0.2621], ["H", 0.5, 0.3333, 0.2621], ["H", 0.6667, 0.6667, 0.2621], ["H", 0.8333, 0.0, 0.2621], ["H", 0.6667, 0.1667, 0.2621], ["H", 0.8333, 0.5, 0.2621], ["H", 0.0, 0.8333, 0.2621], ["H", 0.0, 0.3333, 0.2621], ["Si", 0.9022, 0.5033, 0.8286], ["Dy", 0.258, 0.4844, 0.7519], ["O", 0.6686, 0.3129, 0.6476], ["O", 0.339, 0.0173, 0.915], ["O", 0.6635, 0.8396, 0.9618], ["O", 0.5205, 0.5481, 0.7473], ["O", 0.4342, 0.8166, 0.8313], ["O", 0.3297, 0.6813, 0.6493], ["Si", 0.2312, 0.7588, 0.7359], ["O", 0.7131, 0.5642, 0.7045], ["O", 0.9404, 0.6302, 0.8038], ["Dy", 0.6578, 0.4754, 0.9342], ["O", 0.2622, 0.1808, 0.8872], ["Dy", 0.8792, 0.2091, 0.7227], ["O", 0.121, 0.6798, 0.9184], ["O", 0.1202, 0.9974, 0.7799], ["Dy", 0.9834, 0.7854, 0.9229], ["O", 0.6602, 0.0718, 0.8288], ["O", 0.8757, 0.9869, 0.8309], ["O", 0.5847, 0.7823, 0.7048], ["O", 0.1713, 0.327, 0.966], ["O", 0.0473, 0.5756, 0.8489], ["Dy", 0.041, 0.1208, 0.867], ["O", 0.4122, 0.9932, 0.7936], ["O", 0.1419, 0.8989, 0.834], ["O", 0.451, 0.2626, 0.7818], ["O", 0.4771, 0.0037, 0.9647], ["Dy", 0.8973, 0.1851, 0.8046], ["O", 0.142, 0.8506, 0.6501], ["O", 0.6497, 0.8529, 0.6458], ["Dy", 0.6163, 0.5152, 0.8679], ["O", 0.8373, 0.6565, 0.9625], ["O", 0.0337, 0.3378, 0.7629], ["O", 0.3405, 0.1581, 0.9635], ["O", 0.1739, 0.0541, 0.6952], ["O", 0.7422, 0.2097, 0.7572], ["O", 0.3418, 0.4932, 0.7989], ["O", 0.2403, 0.5281, 0.921], ["Si", 0.7681, 0.2515, 0.9385], ["Si", 0.2861, 0.3963, 0.8296], ["Dy", 0.6548, 0.849, 0.8478], ["O", 0.8235, 0.6488, 0.6449], ["O", 0.5475, 0.2872, 0.8997], ["Si", 0.603, 0.4686, 0.7304], ["O", 0.5193, 0.0249, 0.6458], ["Dy", 0.6894, 0.2106, 0.8697], ["O", 0.4861, 0.31, 0.7173], ["O", 0.3211, 0.6891, 0.9642], ["O", 0.831, 0.7716, 0.7653], ["O", 0.4285, 0.3756, 0.8364], ["Dy", 0.5189, 0.1556, 0.7498], ["Dy", 0.6812, 0.7036, 0.6717], ["O", 0.8146, 0.1738, 0.6469], ["Si", 0.0754, 0.9428, 0.6692], ["Dy", 0.8365, 0.0104, 0.9274], ["O", 0.1766, 0.3369, 0.6477], ["Dy", 0.2599, 0.3256, 0.9246], ["O", 0.6787, 0.6692, 0.8309], ["O", 0.4397, 0.1037, 0.858], ["O", 0.2103, 0.3684, 0.7096], ["O", 0.8506, 0.3846, 0.9158], ["Dy", 0.2072, 0.7541, 0.8185], ["O", 0.9488, 0.9385, 0.898], ["O", 0.3298, 0.1608, 0.6454], ["Dy", 0.6767, 0.8222, 0.7487], ["O", 0.0373, 0.512, 0.9652], ["Si", 0.3932, 0.1466, 0.8886], ["O", 0.9092, 0.2453, 0.8571], ["Si", 0.5254, 0.9528, 0.8081], ["O", 0.0067, 0.007, 0.6455], ["O", 0.957, 0.4425, 0.7095], ["O", 0.2087, 0.674, 0.7683], ["O", 0.1529, 0.2308, 0.8221], ["O", 0.4973, 0.5005, 0.6497], ["Dy", 0.923, 0.6051, 0.6846], ["O", 0.8396, 0.188, 0.9635], ["O", 0.7529, 0.4322, 0.8477], ["O", 0.0704, 0.7344, 0.7286], ["O", 0.0371, 0.2319, 0.9081], ["O", 0.6521, 0.1254, 0.6949], ["Dy", 0.4605, 0.858, 0.6846], ["O", 0.6822, 0.31, 0.9628], ["Dy", 0.2993, 0.1161, 0.814], ["Si", 0.1719, 0.6041, 0.9423], ["O", 0.638, 0.8383, 0.8955], ["O", 0.8876, 0.3795, 0.8062], ["O", 0.6888, 0.1133, 0.9166], ["O", 0.6981, 0.4502, 0.7568], ["O", 0.6091, 0.9014, 0.7855], ["Dy", 0.3264, 0.288, 0.681], ["O", 0.0009, 0.5125, 0.6479], ["O", 0.2721, 0.6623, 0.7131], ["O", 0.3677, 0.9212, 0.7296], ["O", 0.4867, 0.5039, 0.9074], ["O", 0.2394, 0.4523, 0.8582], ["Dy", 0.938, 0.8394, 0.8084], ["O", 0.9361, 0.8246, 0.6888], ["O", 0.7898, 0.6221, 0.9015], ["O", 0.1906, 0.8717, 0.9641], ["Dy", 0.0561, 0.4386, 0.8853], ["Si", 0.341, 0.0125, 0.9505], ["Dy", 0.1569, 0.4897, 0.6778], ["O", 0.8748, 0.0141, 0.7345], ["Dy", 0.4953, 0.6896, 0.9282], ["O", 0.9845, 0.9824, 0.9614], ["Si", 0.6678, 0.1678, 0.6601], ["Dy", 0.0264, 0.93, 0.7369], ["O", 0.5015, 0.5112, 0.9635], ["Dy", 0.9207, 0.4799, 0.7608], ["Dy", 0.5624, 0.4886, 0.7937]]}, "structure_after_r2scan": {"lattice_angstrom": [[9.228, 5.328, 0.0], [-9.228, 5.328, 0.0], [0.0, 0.0, 44.908]], "sites_fractional": [["Si", 0.9984, 0.5007, 0.6112], ["Si", 0.1598, 0.8347, 0.6119], ["Si", 0.9983, 0.9998, 0.6091], ["Si", 0.1676, 0.3313, 0.6109], ["Si", 0.3314, 0.6684, 0.6122], ["Si", 0.3314, 0.1643, 0.6098], ["Si", 0.496, 0.4975, 0.6126], ["Si", 0.6617, 0.8364, 0.6103], ["Si", 0.4982, 0.0003, 0.6083], ["Si", 0.6651, 0.3305, 0.6103], ["Si", 0.83, 0.6614, 0.609], ["Si", 0.8328, 0.1677, 0.6095], ["C", 0.1646, 0.669, 0.598], ["C", 0.3294, 0.9964, 0.5965], ["C", 0.1653, 0.1658, 0.5957], ["C", 0.3324, 0.5014, 0.5975], ["C", 0.4954, 0.8327, 0.596], ["C", 0.4998, 0.3336, 0.5971], ["C", 0.6632, 0.6666, 0.5974], ["C", 0.8318, 0.0009, 0.5965], ["C", 0.6655, 0.1662, 0.5952], ["C", 0.8312, 0.4958, 0.596], ["C", 0.9963, 0.8317, 0.5959], ["C", 0.0006, 0.3342, 0.5972], ["Si", 0.1665, 0.6675, 0.555], ["Si", 0.332, 0.9985, 0.5543], ["Si", 0.1665, 0.1669, 0.5541], ["Si", 0.3335, 0.5005, 0.555], ["Si", 0.4986, 0.8325, 0.5541], ["Si", 0.5003, 0.3339, 0.5547], ["Si", 0.6654, 0.6664, 0.5548], ["Si", 0.8331, 0.0001, 0.5542], ["Si", 0.6666, 0.1669, 0.5536], ["Si", 0.8328, 0.4986, 0.5542], ["Si", 0.9997, 0.833, 0.5541], ["Si", 0.0003, 0.3336, 0.5546], ["C", 0.1667, 0.5, 0.5403], ["C", 0.3333, 0.8333, 0.5403], ["C", 0.1667, 1.0, 0.5403], ["C", 0.3333, 0.3333, 0.5403], ["C", 0.5, 0.6667, 0.5403], ["C", 0.5, 0.1667, 0.5403], ["C", 0.6667, 0.5, 0.5403], ["C", 0.8333, 0.8333, 0.5403], ["C", 0.6667, 1.0, 0.5403], ["C", 0.8333, 0.3333, 0.5403], ["C", 0.0, 0.6667, 0.5403], ["C", 0.0, 0.1667, 0.5403], ["Si", 0.1667, 0.5, 0.4981], ["Si", 0.3333, 0.8333, 0.4981], ["Si", 0.1667, 1.0, 0.4981], ["Si", 0.3333, 0.3333, 0.4981], ["Si", 0.5, 0.6667, 0.4981], ["Si", 0.5, 0.1667, 0.4981], ["Si", 0.6667, 0.5, 0.4981], ["Si", 0.8333, 0.8333, 0.4981], ["Si", 0.6667, 1.0, 0.4981], ["Si", 0.8333, 0.3333, 0.4981], ["Si", 0.0, 0.6667, 0.4981], ["Si", 0.0, 0.1667, 0.4981], ["C", 0.1667, 0.6667, 0.4841], ["C", 0.3333, 0.0, 0.4841], ["C", 0.1667, 0.1667, 0.4841], ["C", 0.3333, 0.5, 0.4841], ["C", 0.5, 0.8333, 0.4841], ["C", 0.5, 0.3333, 0.4841], ["C", 0.6667, 0.6667, 0.4841], ["C", 0.8333, 0.0, 0.4841], ["C", 0.6667, 0.1667, 0.4841], ["C", 0.8333, 0.5, 0.4841], ["C", 0.0, 0.8333, 0.4841], ["C", 0.0, 0.3333, 0.4841], ["Si", 0.1667, 0.6667, 0.442], ["Si", 0.3333, 0.0, 0.442], ["Si", 0.1667, 0.1667, 0.442], ["Si", 0.3333, 0.5, 0.442], ["Si", 0.5, 0.8333, 0.442], ["Si", 0.5, 0.3333, 0.442], ["Si", 0.6667, 0.6667, 0.442], ["Si", 0.8333, 0.0, 0.442], ["Si", 0.6667, 0.1667, 0.442], ["Si", 0.8333, 0.5, 0.442], ["Si", 0.0, 0.8333, 0.442], ["Si", 0.0, 0.3333, 0.442], ["C", 1.0, 0.5, 0.4281], ["C", 0.1667, 0.8333, 0.4281], ["C", 0.0, 0.0, 0.4281], ["C", 0.1667, 0.3333, 0.4281], ["C", 0.3333, 0.6667, 0.4281], ["C", 0.3333, 0.1667, 0.4281], ["C", 0.5, 0.5, 0.4281], ["C", 0.6667, 0.8333, 0.4281], ["C", 0.5, 1.0, 0.4281], ["C", 0.6667, 0.3333, 0.4281], ["C", 0.8333, 0.6667, 0.4281], ["C", 0.8333, 0.1667, 0.4281], ["Si", 1.0, 0.5, 0.386], ["Si", 0.1667, 0.8333, 0.386], ["Si", 0.0, 0.0, 0.386], ["Si", 0.1667, 0.3333, 0.386], ["Si", 0.3333, 0.6667, 0.386], ["Si", 0.3333, 0.1667, 0.386], ["Si", 0.5, 0.5, 0.386], ["Si", 0.6667, 0.8333, 0.386], ["Si", 0.5, 1.0, 0.386], ["Si", 0.6667, 0.3333, 0.386], ["Si", 0.8333, 0.6667, 0.386], ["Si", 0.8333, 0.1667, 0.386], ["C", 0.1667, 0.6667, 0.3719], ["C", 0.3333, 0.0, 0.3719], ["C", 0.1667, 0.1667, 0.3719], ["C", 0.3333, 0.5, 0.3719], ["C", 0.5, 0.8333, 0.3719], ["C", 0.5, 0.3333, 0.3719], ["C", 0.6667, 0.6667, 0.3719], ["C", 0.8333, 0.0, 0.3719], ["C", 0.6667, 0.1667, 0.3719], ["C", 0.8333, 0.5, 0.3719], ["C", 0.0, 0.8333, 0.3719], ["C", 0.0, 0.3333, 0.3719], ["H", 0.1667, 0.6667, 0.3481], ["H", 0.3333, 0.0, 0.3481], ["H", 0.1667, 0.1667, 0.3481], ["H", 0.3333, 0.5, 0.3481], ["H", 0.5, 0.8333, 0.3481], ["H", 0.5, 0.3333, 0.3481], ["H", 0.6667, 0.6667, 0.3481], ["H", 0.8333, 0.0, 0.3481], ["H", 0.6667, 0.1667, 0.3481], ["H", 0.8333, 0.5, 0.3481], ["H", 0.0, 0.8333, 0.3481], ["H", 0.0, 0.3333, 0.3481], ["Si", 0.0081, 0.5012, 0.0007], ["Si", 0.1684, 0.8383, 0.0015], ["Si", 0.9982, 0.9964, 0.9969], ["Si", 0.1689, 0.3317, 0.0003], ["Si", 0.3328, 0.6698, 0.0007], ["Si", 0.3337, 0.1679, 0.0008], ["Si", 0.5013, 0.504, 0.999], ["Si", 0.6686, 0.8344, 0.9978], ["Si", 0.4985, 0.9989, 0.0015], ["Si", 0.6702, 0.3271, 0.0004], ["Si", 0.8349, 0.6648, 0.9984], ["Si", 0.8378, 0.1695, 0.0008], ["C", 0.1685, 0.671, 0.0146], ["C", 0.3347, 0.0025, 0.0154], ["C", 0.1658, 0.1628, 0.0136], ["C", 0.3349, 0.503, 0.0138], ["C", 0.5018, 0.8335, 0.0134], ["C", 0.5037, 0.335, 0.0124], ["C", 0.6697, 0.6684, 0.0129], ["C", 0.8348, 0.0008, 0.0126], ["C", 0.6677, 0.1633, 0.0145], ["C", 0.8359, 0.4976, 0.0128], ["C", 0.9992, 0.8321, 0.0132], ["C", 0.0028, 0.3338, 0.0147], ["Si", 0.1668, 0.6674, 0.0565], ["Si", 0.3331, 0.0004, 0.0568], ["Si", 0.1658, 0.165, 0.0556], ["Si", 0.3339, 0.5009, 0.0558], ["Si", 0.5006, 0.8331, 0.0559], ["Si", 0.5007, 0.3339, 0.0556], ["Si", 0.6673, 0.6674, 0.0553], ["Si", 0.8338, 0.9999, 0.0553], ["Si", 0.6668, 0.1659, 0.0564], ["Si", 0.8337, 0.4996, 0.0556], ["Si", 0.9994, 0.8332, 0.0556], ["Si", 0.0004, 0.3332, 0.0563], ["C", 0.1667, 0.5, 0.07], ["C", 0.3333, 0.8333, 0.07], ["C", 0.1667, 1.0, 0.07], ["C", 0.3333, 0.3333, 0.07], ["C", 0.5, 0.6667, 0.07], ["C", 0.5, 0.1667, 0.07], ["C", 0.6667, 0.5, 0.07], ["C", 0.8333, 0.8333, 0.07], ["C", 0.6667, 1.0, 0.07], ["C", 0.8333, 0.3333, 0.07], ["C", 0.0, 0.6667, 0.07], ["C", 0.0, 0.1667, 0.07], ["Si", 0.1667, 0.5, 0.1121], ["Si", 0.3333, 0.8333, 0.1121], ["Si", 0.1667, 1.0, 0.1121], ["Si", 0.3333, 0.3333, 0.1121], ["Si", 0.5, 0.6667, 0.1121], ["Si", 0.5, 0.1667, 0.1121], ["Si", 0.6667, 0.5, 0.1121], ["Si", 0.8333, 0.8333, 0.1121], ["Si", 0.6667, 1.0, 0.1121], ["Si", 0.8333, 0.3333, 0.1121], ["Si", 0.0, 0.6667, 0.1121], ["Si", 0.0, 0.1667, 0.1121], ["C", 0.1667, 0.6667, 0.1262], ["C", 0.3333, 0.0, 0.1262], ["C", 0.1667, 0.1667, 0.1262], ["C", 0.3333, 0.5, 0.1262], ["C", 0.5, 0.8333, 0.1262], ["C", 0.5, 0.3333, 0.1262], ["C", 0.6667, 0.6667, 0.1262], ["C", 0.8333, 0.0, 0.1262], ["C", 0.6667, 0.1667, 0.1262], ["C", 0.8333, 0.5, 0.1262], ["C", 0.0, 0.8333, 0.1262], ["C", 0.0, 0.3333, 0.1262], ["Si", 0.1667, 0.6667, 0.1682], ["Si", 0.3333, 0.0, 0.1682], ["Si", 0.1667, 0.1667, 0.1682], ["Si", 0.3333, 0.5, 0.1682], ["Si", 0.5, 0.8333, 0.1682], ["Si", 0.5, 0.3333, 0.1682], ["Si", 0.6667, 0.6667, 0.1682], ["Si", 0.8333, 0.0, 0.1682], ["Si", 0.6667, 0.1667, 0.1682], ["Si", 0.8333, 0.5, 0.1682], ["Si", 0.0, 0.8333, 0.1682], ["Si", 0.0, 0.3333, 0.1682], ["C", 1.0, 0.5, 0.1821], ["C", 0.1667, 0.8333, 0.1821], ["C", 0.0, 0.0, 0.1821], ["C", 0.1667, 0.3333, 0.1821], ["C", 0.3333, 0.6667, 0.1821], ["C", 0.3333, 0.1667, 0.1821], ["C", 0.5, 0.5, 0.1821], ["C", 0.6667, 0.8333, 0.1821], ["C", 0.5, 1.0, 0.1821], ["C", 0.6667, 0.3333, 0.1821], ["C", 0.8333, 0.6667, 0.1821], ["C", 0.8333, 0.1667, 0.1821], ["Si", 1.0, 0.5, 0.2243], ["Si", 0.1667, 0.8333, 0.2243], ["Si", 0.0, 0.0, 0.2243], ["Si", 0.1667, 0.3333, 0.2243], ["Si", 0.3333, 0.6667, 0.2243], ["Si", 0.3333, 0.1667, 0.2243], ["Si", 0.5, 0.5, 0.2243], ["Si", 0.6667, 0.8333, 0.2243], ["Si", 0.5, 1.0, 0.2243], ["Si", 0.6667, 0.3333, 0.2243], ["Si", 0.8333, 0.6667, 0.2243], ["Si", 0.8333, 0.1667, 0.2243], ["C", 0.1667, 0.6667, 0.2383], ["C", 0.3333, 0.0, 0.2383], ["C", 0.1667, 0.1667, 0.2383], ["C", 0.3333, 0.5, 0.2383], ["C", 0.5, 0.8333, 0.2383], ["C", 0.5, 0.3333, 0.2383], ["C", 0.6667, 0.6667, 0.2383], ["C", 0.8333, 0.0, 0.2383], ["C", 0.6667, 0.1667, 0.2383], ["C", 0.8333, 0.5, 0.2383], ["C", 0.0, 0.8333, 0.2383], ["C", 0.0, 0.3333, 0.2383], ["H", 0.1667, 0.6667, 0.2621], ["H", 0.3333, 0.0, 0.2621], ["H", 0.1667, 0.1667, 0.2621], ["H", 0.3333, 0.5, 0.2621], ["H", 0.5, 0.8333, 0.2621], ["H", 0.5, 0.3333, 0.2621], ["H", 0.6667, 0.6667, 0.2621], ["H", 0.8333, 0.0, 0.2621], ["H", 0.6667, 0.1667, 0.2621], ["H", 0.8333, 0.5, 0.2621], ["H", 0.0, 0.8333, 0.2621], ["H", 0.0, 0.3333, 0.2621], ["Si", 0.8949, 0.4544, 0.8268], ["Dy", 0.2541, 0.4597, 0.7514], ["O", 0.6687, 0.3069, 0.6477], ["O", 0.3358, 0.0055, 0.9155], ["O", 0.6629, 0.8352, 0.9614], ["O", 0.5177, 0.5229, 0.7471], ["O", 0.4407, 0.7763, 0.8279], ["O", 0.33, 0.6761, 0.6491], ["Si", 0.2366, 0.7391, 0.7342], ["O", 0.7037, 0.5404, 0.7034], ["O", 0.9277, 0.5821, 0.8022], ["Dy", 0.6597, 0.4713, 0.9339], ["O", 0.2588, 0.1675, 0.8875], ["Dy", 0.8916, 0.1897, 0.7193], ["O", 0.1211, 0.6758, 0.918], ["O", 0.1279, 0.9594, 0.7796], ["Dy", 0.9845, 0.7826, 0.9228], ["O", 0.6542, 0.0386, 0.83], ["O", 0.8817, 0.9651, 0.8268], ["O", 0.6055, 0.7847, 0.7054], ["O", 0.1751, 0.3266, 0.9654], ["O", 0.0434, 0.5295, 0.8462], ["Dy", 0.039, 0.1166, 0.8652], ["O", 0.4171, 0.9629, 0.7924], ["O", 0.143, 0.8493, 0.8319], ["O", 0.4509, 0.2316, 0.7827], ["O", 0.4761, 0.001, 0.965], ["Dy", 0.8646, 0.124, 0.7924], ["O", 0.1377, 0.8435, 0.6496], ["O", 0.6471, 0.8426, 0.6462], ["Dy", 0.6255, 0.4946, 0.8674], ["O", 0.8353, 0.6535, 0.9621], ["O", 0.03, 0.3121, 0.76], ["O", 0.3383, 0.1536, 0.9631], ["O", 0.1655, 0.0427, 0.6949], ["O", 0.7483, 0.188, 0.754], ["O", 0.3325, 0.456, 0.7985], ["O", 0.24, 0.5221, 0.9199], ["Si", 0.7609, 0.2418, 0.9395], ["Si", 0.2837, 0.3587, 0.8296], ["Dy", 0.6721, 0.835, 0.8487], ["O", 0.8261, 0.6431, 0.6447], ["O", 0.5447, 0.2746, 0.8991], ["Si", 0.5968, 0.4417, 0.7295], ["O", 0.5196, 0.0186, 0.6456], ["Dy", 0.6768, 0.1767, 0.8706], ["O", 0.476, 0.2841, 0.7168], ["O", 0.3219, 0.6843, 0.9635], ["O", 0.8405, 0.7434, 0.7633], ["O", 0.437, 0.3606, 0.837], ["Dy", 0.5204, 0.1327, 0.7495], ["Dy", 0.6809, 0.69, 0.6714], ["O", 0.8149, 0.1687, 0.6464], ["Si", 0.0677, 0.9292, 0.6692], ["Dy", 0.8383, 0.0076, 0.9266], ["O", 0.1759, 0.3297, 0.6472], ["Dy", 0.2642, 0.3199, 0.9241], ["O", 0.6872, 0.6487, 0.8298], ["O", 0.4285, 0.079, 0.8588], ["O", 0.1905, 0.3414, 0.7086], ["O", 0.8464, 0.3739, 0.9168], ["Dy", 0.2075, 0.7057, 0.8172], ["O", 0.941, 0.9273, 0.8956], ["O", 0.3277, 0.1526, 0.6451], ["Dy", 0.681, 0.7937, 0.7496], ["O", 0.0389, 0.5095, 0.9647], ["Si", 0.3886, 0.1331, 0.8889], ["O", 0.8901, 0.2085, 0.8637], ["Si", 0.5282, 0.9232, 0.8078], ["O", 0.0002, 0.9961, 0.6457], ["O", 0.9544, 0.4235, 0.7085], ["O", 0.206, 0.648, 0.7661], ["O", 0.1681, 0.1893, 0.8216], ["O", 0.4949, 0.4938, 0.6495], ["Dy", 0.9189, 0.5899, 0.6848], ["O", 0.8385, 0.1837, 0.9638], ["O", 0.7487, 0.3951, 0.8468], ["O", 0.0824, 0.7232, 0.7241], ["O", 0.0415, 0.2208, 0.9097], ["O", 0.6561, 0.1138, 0.6943], ["Dy", 0.4722, 0.8494, 0.6841], ["O", 0.677, 0.304, 0.9629], ["Dy", 0.2996, 0.0755, 0.8147], ["Si", 0.1732, 0.5997, 0.9416], ["O", 0.6386, 0.8373, 0.8956], ["O", 0.8776, 0.3279, 0.8048], ["O", 0.6805, 0.1018, 0.9183], ["O", 0.6898, 0.4159, 0.7551], ["O", 0.6315, 0.9019, 0.7839], ["Dy", 0.3208, 0.2739, 0.6808], ["O", 0.0015, 0.5065, 0.6477], ["O", 0.2849, 0.6446, 0.7124], ["O", 0.3738, 0.9024, 0.7285], ["O", 0.4947, 0.5017, 0.9057], ["O", 0.2141, 0.3953, 0.8577], ["Dy", 0.9411, 0.8036, 0.8084], ["O", 0.9294, 0.811, 0.6893], ["O", 0.7968, 0.613, 0.9008], ["O", 0.1883, 0.8664, 0.9642], ["Dy", 0.042, 0.4118, 0.8872], ["Si", 0.3387, 0.0068, 0.9509], ["Dy", 0.1566, 0.4811, 0.677], ["O", 0.8826, 0.0086, 0.7445], ["Dy", 0.4969, 0.6839, 0.9279], ["O", 0.9834, 0.9782, 0.9609], ["Si", 0.6679, 0.1611, 0.66], ["Dy", 0.0313, 0.9114, 0.7377], ["O", 0.5023, 0.5081, 0.9626], ["Dy", 0.9105, 0.4417, 0.7603], ["Dy", 0.5577, 0.4567, 0.794]]}, "definitions": "The barrier for holes is the channel's valence edge less the insulator's, and that for electrons is the insulator's conduction edge less the channel's. By our own rule, the glass's valence edge passes over one filled level for every 20 anions, which in oxides usually puts it 0.2 to 0.7 eV under the highest, and with nitrogen can put it further. Its conduction edge passes over up to as many empty levels that are spread over fewer than ten atoms.", "run_times": ["r²SCAN and HSE06 on the channel's crystal in our DFT code (8 atoms): 8 s on 16 vCPUs (Intel Xeon).", "melt, quench and vibrations of the glass with PET-MAD, 6 runs (106 atoms): 1,782 to 1,989 s each on 4 vCPUs (AMD EPYC).", "r²SCAN relaxation of the glass in our DFT code, 6 runs (106 atoms): 130 to 614 s each on 16 vCPUs (AMD EPYC, Intel Xeon).", "levels of the glass in our DFT code, once with HSE06 and twice with dielectric-dependent PBE0, 6 runs (106 atoms): 234 to 644 s each on 16 vCPUs (AMD EPYC, Intel Xeon).", "melt and quench of the insulator on the channel with PET-MAD, 10 runs (278 atoms): 662 to 10,137 s each on 16 vCPUs (AMD EPYC, Intel Xeon).", "r²SCAN relaxation of the stack in our DFT code, 10 runs (374 atoms): 207 to 445 s each on 16 vCPUs (AMD EPYC, Intel Xeon)."]}